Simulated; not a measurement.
{"series": "Interstitial Cl at the Lomer edge dislocation in diamond-cubic elements", "what_changes": "the host", "about": "These values are gathered from the members' own records, and the series may have further members that aren't given here. A pair of members is compared in the methods that have both. The methods disagree on it if two put it in opposite orders, each by more than any stated margin, and it's otherwise too close to tell if one is within that margin. Signs are counted likewise. A percentage is null where the mean size is within the margin. Agreement between methods doesn't show that they're right.", "quantities": [{"quantity": "the binding energy at the best place found, with the Fermi level at mid-gap unless a note says otherwise, in eV (positive for attraction)", "methods_and_checks": ["Plane-wave PAW DFT, on periodic arrays of dislocations 1 to 4 nm apart. r²SCAN relaxed the structures, and the other methods are single points. This kind of calculation missed its small check against measurements. In Si, r²SCAN binds neutral O 44% and neutral B 90% more strongly than measured, and neutral Au 53% more weakly, though measurements average over sites. A weaker check of sites, mostly against images of nitride alloys, passed with 9 of 10: in eight cases in GaN, AlN and diamond (four from one experiment) r²SCAN puts the solute on the observed side of the core, as its size alone would, and in GaN it picks the dislocation that gathers more Al, but not the one that gathers more Mg. Binding energies in other hosts, and the charge levels, are unchecked."], "members": [{"member": "Si", "note": "Its charge is +1 at the core and +1 in the perfect crystal. Its record lists doubts.", "r²SCAN": 2.63, "HSE06": 2.59, "dielectric-dependent r²SCAN hybrid": 2.68}, {"member": "Ge", "note": "Its charge is +1 at the core and +1 in the perfect crystal. Its Fermi level is 12% of the way up the gap. In r²SCAN the clean cell would itself take up charge at that Fermi level, so the neutral line isn't the true reference there. Its record lists other doubts.", "r²SCAN": 2.33, "HSE06": 2.31, "dielectric-dependent r²SCAN hybrid": 2.37}], "agreement": {"margin": 0.03, "all methods": {"on_each_member's_sign": {"agree": 2, "disagree": 0}, "on_each_pair's_order": {"agree": 1, "disagree": 0}}, "HSE06 against r²SCAN": {"on_each_member's_sign": {"agree": 2, "disagree": 0}, "on_each_pair's_order": {"agree": 1, "disagree": 0}, "mean_difference": -0.03, "mean_absolute_difference_as_percent_of_the_mean_size": 1.2, "mean_absolute_difference_in_changes_between_members_as_percent_of_their_mean_size": 6.7}, "dielectric-dependent r²SCAN hybrid against r²SCAN": {"on_each_member's_sign": {"agree": 2, "disagree": 0}, "on_each_pair's_order": {"agree": 1, "disagree": 0}, "mean_difference": 0.045, "mean_absolute_difference_as_percent_of_the_mean_size": 1.8, "mean_absolute_difference_in_changes_between_members_as_percent_of_their_mean_size": 3.3}}}]}